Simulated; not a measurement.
{"formula": "Mn3Co2", "space_group": "R-3m", "property": "magnetic moments under pressure", "method": {"name": "r²SCAN, from cells of slightly less and more volume with the shape and atoms relaxed, at 0 K", "program": "dft", "known_error": "In our tests of r²SCAN on three strongly magnetic metals, the net moment's fall with pressure was within 12% of the measured one in two of them, but three times too small in YFe₂, and in 29 crystals whose d ln m/d ln V was 1 or more, another meta-GGA found no magnetic order in half, and typically differed by a factor of two in the rest."}, "notes": ["r²SCAN can give V, Cr or Mn moments that are too large, or that the real metal lacks, and may then make it far too soft. In one test, on ten metals in which a third or more of the atoms were of those elements and had at least 1 μB, three bulk moduli were 24 to 43% below the measured ones, and the rest within 18%.", "The remaining notes are on the crystal's structure and ground state.", "r²SCAN puts the magnetic metals Cr, Fe and Co too low in energy beside many of their compounds, so one that has been made can seem unstable, most of all where that element is among its competing phases.", "r²SCAN can give a metal moments that are too large, or that the real one lacks, and can choose the wrong order.", "r²SCAN's large moments on Mn made several metals' volumes over 5% too large in our tests."], "caution": "The crystal's structure or ground state is in some doubt; see the notes after the results.", "structure": {"cell": {"a": 4.126, "c": 12.547}, "sites": [["Mn", "3a", 0, 0, 0], ["Mn", "6c", 0, 0, 0.2037], ["Co", "6c", 0, 0, 0.4003]], "relaxed_in": "r²SCAN", "starting_structure": "a calculated one from the Alexandria database"}, "values": {"log_moment_slope_with_log_volume": 0.73, "hydrostatic_bulk_modulus_GPa": 123}, "ground_state": {"method": "r²SCAN", "program": "dft", "energy_above_hull_meV_per_atom": 85, "magnetic_order": "antiferromagnetic"}, "notes_on_the_results": {"notes": ["With 2% less and more volume (steps of 0.02 in ln V), and the shape and atoms relaxed, in the same magnetic order, the pressure changes by +2.58 and −2.34 GPa, which is a bulk modulus of 123 GPa. Each 1% of volume changes a by 0.34% and c by 0.32%.", "The integral of the spin density's size, which is 2.83 μB per atom, changes by −1.48% when squeezed and by +1.44% when stretched, so d ln m/d ln V is 0.73.", "The remaining notes are on the crystal's structure and ground state.", "The crystal's relaxation began in space group C2/c with 10 atoms in the primitive cell, and ended within 0.03 Å of the higher symmetry of space group R-3m.", "Against the structure on which the magnetic orders were first compared, the lowest one's relaxation strains the crystal by up to 2.5% and shifts atoms by up to 0.15 Å."]}, "run_times": {"this_property": ["r²SCAN relaxation in a fixed cell, 9 runs (20 atoms, 360 k-points, spin-polarised): from 46 s (2 steps) to 70 s (3 steps) on 16 vCPUs, summing to 8.5 min."]}}